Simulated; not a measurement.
{"formula": "La2Ni3PtSb4", "space_group": "P-4m2", "property": "orbital make-up of the electronic states", "method": {"name": "r²SCAN, with Löwdin's projections of the states", "program": "our DFT code", "known_error": "In our tests on 61 crystals, our DFT code and VASP agreed within 0.05 eV on a centre and 1 point on a share nine times in ten, but another choice of orbitals often changes a share by 10 to 60% of itself, and typically moves a centre by 0.1 eV, or by 0.3 for an early metal's d and 0.7 for a metal's p."}, "notes": ["Our DFT code projects the states on free atoms' orbitals, made orthogonal by Löwdin's method, and our own script averages over energy, so counts and shares are approximate.", "A shell's centre is the mean energy of the middle 80% of its filled states, over all its element's atoms, and its marks are the means around their 10% and 90% points. Its count includes its share of the bonds, so a formally empty shell has one too.", "Energies are from the Fermi level, and states are counted down to −12 eV, or −17 for La 5d, Sb 5s and Sb 5p. A shell may have gaps between its marks, so its centre is a mean and needn't be a level. Weight in a distant band can pull a mark far out, and the centre too.", "Densities of states are of both spins, and are converged to about 5%, except beside narrow peaks and in dips. Those at the Fermi level are averaged over about 0.1 eV, so beside a steep edge they take in its tail.", "The rest of the states lies in shells that aren't named, such as most elements' outer s, or in no orbital, as between the atoms. Most metals' empty p shells aren't projected on, so their neighbours' counts and shares take in part of that weight.", "The d shell of La is wide enough to take in part of the neighbours' states, so its weight in the filled states and at the Fermi level can be too high.", "The f shell of La is empty in the free atom, so its count is mixed in from other states, and its weight in the filled states and at the Fermi level depends much on the projection.", "These states are calculated without spin–orbit coupling, which would split Pt 5d and Sb 5p."], "structure": {"cell": {"a": 4.569, "c": 10.018}, "sites": [["La", "2g", 0, 0.5, 0.2436], ["Ni", "1a", 0, 0, 0], ["Ni", "2g", 0, 0.5, 0.6155], ["Pt", "1b", 0.5, 0.5, 0], ["Sb", "1c", 0.5, 0.5, 0.5], ["Sb", "1d", 0, 0, 0.5], ["Sb", "2g", 0, 0.5, 0.866]], "relaxed_in": "r²SCAN", "starting_structure": "a calculated one from the Alexandria database"}, "values": {"filled_shells": {"La 5d": {"electrons_per_atom": 2.3, "centre_eV": -2.82, "lower_mark_eV": null, "upper_mark_eV": -0.5}, "La 4f": {"electrons_per_atom": 0.2, "centre_eV": -1.82, "lower_mark_eV": -5.1, "upper_mark_eV": -0.2}, "Ni 3d": {"electrons_per_atom": 9.0, "centre_eV": -1.94, "lower_mark_eV": -3.4, "upper_mark_eV": -0.8}, "Pt 5d": {"electrons_per_atom": 9.1, "centre_eV": -3.7, "lower_mark_eV": -5.3, "upper_mark_eV": -1.7}, "Sb 5s": {"electrons_per_atom": 1.6, "centre_eV": -10.1, "lower_mark_eV": -11.6, "upper_mark_eV": -4.9}, "Sb 5p": {"electrons_per_atom": 3.5, "centre_eV": -3.85, "lower_mark_eV": -6.1, "upper_mark_eV": -1.1}}, "states_at_the_fermi_level_per_eV_per_atom": 0.39, "mean_states_per_eV_per_atom_in_ranges_from_the_fermi_level": {"−1.5 to 0 eV": 0.84, "−0.3 to 0 eV": 0.47, "0 to 0.3 eV": 0.4, "0 to 1.5 eV": 0.38}, "shares_at_the_fermi_level_percent": {"Ni 3d": 35, "Sb 5p": 26, "La 5d": 19, "Pt 5d": 7, "La 4f": 4, "Sb 5s": 3, "the rest": 6}, "states_at_the_fermi_level_per_eV_per_atom_of_its_element": {"La 5d": 0.36, "La 4f": 0.085, "Ni 3d": 0.45, "Pt 5d": 0.28, "Sb 5s": 0.027, "Sb 5p": 0.25}}, "ground_state": {"method": "r²SCAN", "program": "our DFT code", "energy_above_hull_meV_per_atom": 25, "magnetic_order": "none"}, "notes_on_the_results": {"notes": ["Part of La 5d lies far down, among the s bands, which pull its lower mark down to −8.3 eV, so that isn't given as a value.", "Within 1.5 eV of the Fermi level the density of states, per eV and atom and averaged over about 0.1 eV, is highest (1.90) at the lower end of that range. Within 1.5 eV of the Fermi level it is lowest (0.30) at +1.00 eV."]}, "run_times": {"this_property": ["Our DFT code, r²SCAN single point with density of states (10 atoms, 256 k-points, 1,575-point k-mesh for the density of states): 39 s on 16 vCPUs (AMD EPYC)."]}}